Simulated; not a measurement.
{"series": "added S (1/4 for each (1×1) cell), on bare fcc (110) faces of the class: metal", "what_changes": "the material, and with it the slab's cell and thickness", "about": "These values are gathered from the members' own records, and the series may have further members that aren't given here. A pair of members is compared in the methods that have both. The methods disagree on it if two put it in opposite orders, each by more than any stated margin, and it's otherwise too close to tell if one is within that margin. Signs are counted likewise. A percentage is null where the mean size is within the margin. Agreement between methods doesn't show that they're right.", "quantities": [{"quantity": "the mean energy of 1/2 S₂(g) → S(surface), in eV", "methods_and_checks": ["r²SCAN+rVV10, on the lowest structures that a search on learned potentials and DFT's relaxations found. A mean or a change counts from the starting surface. RPBE and rev-vdW-DF2 are single points on the r²SCAN+rVV10 structures and lattice, and of those only rev-vdW-DF2 has dispersion. The cell keeps the untreated lattice, so a modified layer can be strained. Energies have no zero-point, thermal or spin–orbit terms, and none is a barrier. Against measurements, r²SCAN+rVV10 overbound atoms on metals by a mean 12% of their bonds (28% for halogens), where RPBE erred by 5%, and its shifts of levels were off by 38%. Both missed our marks."], "members": [{"member": "bare Al(110), at 2.2 per nm²", "note": "The added atoms lie on the surface, and break none of its back bonds.", "r²SCAN+rVV10": -2.61, "RPBE": -2.03, "rev-vdW-DF2": -2.43}, {"member": "bare Cu(110), at 2.8 per nm²", "note": "The added atoms lie on the surface, and break none of its back bonds.", "r²SCAN+rVV10": -2.79, "RPBE": -1.97, "rev-vdW-DF2": -2.45}], "agreement": {"margin": 0.03, "all methods": {"on_each_member's_sign": {"agree": 2, "disagree": 0}, "on_each_pair's_order": {"agree": 0, "disagree": 1}}, "RPBE against r²SCAN+rVV10": {"on_each_member's_sign": {"agree": 2, "disagree": 0}, "on_each_pair's_order": {"agree": 0, "disagree": 1}, "mean_difference": 0.7, "mean_absolute_difference_as_percent_of_the_mean_size": 25.9, "mean_absolute_difference_in_changes_between_members_as_percent_of_their_mean_size": 133.3}, "rev-vdW-DF2 against r²SCAN+rVV10": {"on_each_member's_sign": {"agree": 2, "disagree": 0}, "on_each_pair's_order": {"agree": 0, "disagree": 0, "too_close_to_tell": 1}, "mean_difference": 0.26, "mean_absolute_difference_as_percent_of_the_mean_size": 9.6, "mean_absolute_difference_in_changes_between_members_as_percent_of_their_mean_size": 88.9}}}, {"quantity": "the change of the work function, in eV", "methods_and_checks": ["r²SCAN+rVV10, on the lowest structures that a search on learned potentials and DFT's relaxations found. A mean or a change counts from the starting surface. RPBE and rev-vdW-DF2 are single points on the r²SCAN+rVV10 structures and lattice, and of those only rev-vdW-DF2 has dispersion. The cell keeps the untreated lattice, so a modified layer can be strained. Energies have no zero-point, thermal or spin–orbit terms, and none is a barrier. Against measurements, r²SCAN+rVV10 overbound atoms on metals by a mean 12% of their bonds (28% for halogens), where RPBE erred by 5%, and its shifts of levels were off by 38%. Both missed our marks."], "members": [{"member": "bare Al(110), at 2.2 per nm²", "r²SCAN+rVV10": 0.13, "RPBE": 0.12, "rev-vdW-DF2": 0.14}, {"member": "bare Cu(110), at 2.8 per nm²", "r²SCAN+rVV10": 0.39, "RPBE": 0.39, "rev-vdW-DF2": 0.34}], "agreement": {"margin": 0.03, "all methods": {"on_each_member's_sign": {"agree": 2, "disagree": 0}, "on_each_pair's_order": {"agree": 1, "disagree": 0}}, "RPBE against r²SCAN+rVV10": {"on_each_member's_sign": {"agree": 2, "disagree": 0}, "on_each_pair's_order": {"agree": 1, "disagree": 0}, "mean_difference": -0.005, "mean_absolute_difference_as_percent_of_the_mean_size": 1.9, "mean_absolute_difference_in_changes_between_members_as_percent_of_their_mean_size": 3.8}, "rev-vdW-DF2 against r²SCAN+rVV10": {"on_each_member's_sign": {"agree": 2, "disagree": 0}, "on_each_pair's_order": {"agree": 1, "disagree": 0}, "mean_difference": -0.02, "mean_absolute_difference_as_percent_of_the_mean_size": 11.5, "mean_absolute_difference_in_changes_between_members_as_percent_of_their_mean_size": 23.1}}}]}